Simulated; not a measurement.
{"formula": "EuBi2O4Br", "space_group": "P4/mmm", "property": "electronic permittivity and Born charges", "method": {"name": "HSE06 perturbation theory, with the ions held, on the structure from r²SCAN, in its magnetic order and averaged over that order's domains", "program": "dft", "known_error": "In our tests of HSE06 on 15 magnetic insulators, beside four in which it gave no value or didn't finish, the electronic permittivity was typically 6% from the measured one, and no crystal's mean error was much over 10%, except in two compounds of Eu, whose values were 20 and 51% too high."}, "notes": ["The indices and the reflectance, at normal incidence, hold well below the gap and above the vibrations, and the polarisability is by Clausius and Mossotti's relation. A single permittivity is a mean over directions, and the single index and the reflectance follow from the mean electronic permittivity. The principal indices are listed lowest first, and the birefringence is their spread.", "Tensors have x along a and y in the plane of a and b, and a Born tensor is that of the atom at its site's listed position, with a row for each direction of the field.", "The structure's stability wasn't tested in HSE06.", "The values leave out spin–orbit coupling.", "The remaining notes are on the crystal's structure and ground state.", "r²SCAN puts Eu's filled 4f levels too high, which narrows the gap of a compound of divalent Eu or closes it, and its volume can be 5% too small. It also binds trivalent Eu too weakly, by about 0.6 eV for each Eu atom beyond its usual error, in our test against measurement.", "Beside the open 4f shell of trivalent Ce, Eu or Yb, the gap in r²SCAN usually opens at the 4f levels, and was 4 to 8 times too narrow in our tests on five oxides.", "r²SCAN can choose the wrong magnetic order, or give one to a crystal that really has none."], "caution": "Some of these results are doubtful; see the notes after them.", "structure": {"cell": {"a": 3.911, "c": 9.298}, "sites": [["Eu", "1a", 0, 0, 0], ["Bi", "2h", 0.5, 0.5, 0.2702], ["O", "4i", 0, 0.5, 0.1534], ["Br", "1b", 0, 0, 0.5]], "relaxed_in": "r²SCAN", "starting_structure": "a measured one from the Crystallography Open Database"}, "values": {"electronic_permittivity": 5.23, "refractive_index": 2.29, "principal_refractive_indices": [2.177, 2.34, 2.34], "birefringence": 0.163, "reflectance_below_the_gap": 0.153, "electronic_polarisability_Å3_per_formula_unit": 19.9, "electronic_permittivity_tensor": [[5.47, 0, 0], [0, 5.47, 0], [0, 0, 4.74]], "born_charges_e": [{"site": "Eu", "mean": 4.08, "tensor": [[3.61, 0, 0], [0, 3.61, 0], [0, 0, 5.03]]}, {"site": "Bi", "mean": 4.4, "tensor": [[5.16, 0, 0], [0, 5.16, 0], [0, 0, 2.89]]}, {"site": "O", "mean": -2.76, "tensor": [[-3.86, 0, 0], [0, -2.18, 0], [0, 0, -2.25]]}, {"site": "Br", "mean": -1.84, "tensor": [[-1.85, 0, 0], [0, -1.85, 0], [0, 0, -1.82]]}]}, "ground_state": {"method": "r²SCAN", "program": "dft", "energy_above_hull_meV_per_atom": 0, "magnetic_order": "antiferromagnetic"}, "notes_on_the_results": {"notes": ["Those differ slightly, which adds to the error of any difference between the runs, and can by itself fail a check.", "The field's k-mesh was a little too coarse. So HSE06's response is corrected by half of the change that PBEsol+U shows from that mesh to a converged one, since HSE06's electronic permittivity changed by about that share in our tests. Uncorrected, the mean electronic permittivity is 5.18.", "Where the gap without exact exchange is narrow or closed, as it is here, HSE06's electronic permittivity can be far off. In our test on PbS, as HSE06 relaxed it, it was 24% too low.", "The remaining notes are on the crystal's structure and ground state.", "Its Eu has a moment of about 6 μB, which marks it as trivalent, or nearly so. The real trivalent ion has no moment in its ground state, since its orbital moment, which is left out here, cancels its spin. r²SCAN also puts its one empty majority-spin 4f level at or just above the Fermi level, which closes any real gap or makes it far too narrow."]}, "run_times": {"this_property": ["HSE06 single point (16 atoms, 32 k-points, spin-polarised): 25 s on 16 vCPUs (AMD EPYC).", "HSE06 DFPT permittivity and Born charges with their ground state (16 atoms, 32 k-points, spin-polarised): 39 min on 32 vCPUs (AMD EPYC).", "PBEsol+U single point, 5 runs (16 atoms, spin-polarised): from 9 s (18 k-points, light settings) to 38 s (128 k-points) on 4 vCPUs (AMD EPYC), summing to 80 s.", "PBEsol+U search for the lowest filling of the orbitals, 2 runs (16 atoms, 12 k-points, spin-polarised, light settings): 8 to 30 s each on 4 vCPUs (AMD EPYC).", "PBEsol+U single point with band energies, 2 runs (16 atoms, 128 k-points, spin-polarised): 12 s (bands at 16 k-points) and 18 s (bands at 65 k-points) on 16 vCPUs (AMD EPYC).", "PBEsol+U DFPT permittivity and Born charges with their ground state (16 atoms, 32 k-points, spin-polarised): 1.9 min on 16 vCPUs (AMD EPYC).", "PBEsol+U DFPT permittivity and Born charges with their ground state (16 atoms, 80 k-points, further k-points of its own for the field's response, spin-polarised): 2.2 min on 16 vCPUs (AMD EPYC).", "Together these used 23 vCPU-hours."]}}